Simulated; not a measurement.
{"formula": "BiMg2VO6", "space_group": "Pnma", "property": "spin–orbit splittings at the band edges", "method": {"name": "r²SCAN with spin–orbit coupling", "program": "dft", "known_error": "In our tests on 11 semiconductors with no atom heavier than tellurium, r²SCAN's split-off energies were typically 5% under the measured ones (in Carrier and Wei, arXiv:cond-mat/0403409), while its gaps are usually too narrow, and its spin splittings have had only one test against measurement (Sakano et al., arXiv:1205.3005)."}, "notes": ["The bands, and so the gap, were made self-consistent with spin–orbit coupling, with no atom moved.", "The crystal has an inversion, which with time reversal keeps every level twofold, so no band's spins are split.", "Coordinates of k are in the reciprocal axes of the conventional cell.", "The remaining notes are on the crystal's structure and ground state.", "With spin–orbit coupling a gap in r²SCAN is usually too narrow, so it needn't be nearer the real one than the gap without."], "caution": "The crystal's structure or ground state is in some doubt; see the notes after the results.", "values": {"r²SCAN_gap_without_the_coupling_eV": 3.73, "r²SCAN_gap_with_the_coupling_eV": 3.54, "valence_top_at": "near k = (0, 0.12, 0.5)", "conduction_bottom_at": "near k = (0, 0, 0.46)", "valence_spin_splitting_meV": 0, "valence_spin_splitting_coefficient_α_eV_Å": 0, "conduction_spin_splitting_meV": 0, "conduction_spin_splitting_coefficient_α_eV_Å": 0}, "structure": {"cell": {"a": 12.247, "b": 5.451, "c": 7.909}, "sites": [["Bi", "4c", 0.0924, 0.25, 0.0121], ["Mg", "4c", 0.4062, 0.25, 0.1871], ["Mg", "4c", 0.4157, 0.25, 0.8014], ["V", "4c", 0.1985, 0.25, 0.4802], ["O", "4c", 0.2587, 0.25, 0.2888], ["O", "4c", 0.2938, 0.25, 0.6341], ["O", "8d", 0.0069, 0.5028, 0.8298], ["O", "8d", 0.1173, 0.5087, 0.4932]], "relaxed_in": "r²SCAN", "starting_structure": "a calculated one from the Materials Project"}, "ground_state": {"method": "r²SCAN", "program": "dft", "energy_above_hull_meV_per_atom": 4, "magnetic_order": "none"}, "notes_on_the_results": {"notes": ["Without the coupling, neither edge is a threefold level that lies clear of the other bands, so no split-off energy is given.", "The remaining notes are on the crystal's structure and ground state.", "The ground state's band edges weren't searched for again with spin–orbit coupling, so its gap with that may be too wide.", "Without spin–orbit coupling, a wide gap in r²SCAN of an oxide of Bi is typically within about 10% of the measured edge of absorption."]}, "run_times": {"this_property": ["r²SCAN+SOC single point with band energies (40 atoms, 24 k-points, with a search for the band edges over many further k-points): 44 s on 16 vCPUs (AMD EPYC)."]}}